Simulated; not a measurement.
{"formula": "Rb2MnSeS2", "space_group": "C2/m", "property": "magnetic ground state among collinear orders", "method": {"name": "r²SCAN+rVV10", "program": "dft", "known_error": "On insulators without a U in our tests, it told rightly whether a magnet has a net moment or is an antiferromagnet in 124 of 135, missed measured ordered moments by 0.4 μB on average, and gave an order to 9 of 22 that really have none. Its competing phases and elements may have used any of our builds. Put on one zero, their energies agreed within 0.13 meV per atom in nine of ten, but about one magnetic run in fifty ended in another state."}, "notes": ["The moments are spins alone, and a site's is that within a sphere whose radius is about 0.4 of its atom's shortest bond.", "Without a U, the gap in r²SCAN+rVV10 of a compound with moments on an open d shell can be several times too narrow."], "caution": "Some of these results are doubtful; see the notes after them.", "structure": {"cell": {"a": 12.809, "b": 6.846, "c": 9.405, "beta": 119.84}, "sites": [["Rb", "4i", 0.0816, 0, 0.3612], ["Rb", "4i", 0.299, 0, 0.1685], ["Mn", "4i", 0.3922, 0, 0.8336], ["Se", "4i", 0.388, 0, 0.5896], ["S", "4g", 0, 0.2613, 0], ["S", "4i", 0.2065, 0, 0.7643]], "relaxed_in": "r²SCAN+rVV10", "starting_structure": "a calculated one from the Open Quantum Materials Database"}, "values": {"magnetic_order": "antiferromagnetic", "kind_of_order_is_decided_in_this_method": true, "net_moment_μB_per_formula_unit": 0.0, "site_moments_μB": {"Mn": [2.59, -2.59], "Se": [0.06, -0.06]}, "list_of_orders": [{"order": "the ground state's order (spins opposed in all of the Mn–Mn pairs at 2.97 Å, none at 6.45 Å and none at 6.79 Å)", "energy_meV_per_magnetic_atom": -48}, {"order": "spins opposed in all of the Mn–Mn pairs at 2.97 Å, half at 6.45 Å and half at 6.79 Å", "energy_meV_per_magnetic_atom": -44}, {"order": "spins opposed in all of the Mn–Mn pairs at 2.97 Å, all at 6.45 Å and all at 6.79 Å", "energy_meV_per_magnetic_atom": -42}, {"order": "parallel spins", "energy_meV_per_magnetic_atom": 0}]}, "ground_state": {"method": "r²SCAN+rVV10", "program": "dft", "energy_above_hull_meV_per_atom": 98}, "notes_on_the_results": {"notes": ["By their coarse meshes of k-points, the list's energies can be several meV off.", "Spins are opposed in all of the Mn–Mn pairs at 2.97 Å. The spins form alternating (101) layers, 2.7 Å apart.", "This is the lowest state found from 24 collinear starts. The list's distances and energies, per Mn, are from rougher runs with fewer k-points, on one structure close to the final one. With the two compared states relaxed and with the full k-points, this state lies 16.5 meV per Mn below parallel spins. The list leaves out further states, from +1.5 up."]}}